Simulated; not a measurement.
{"formula": "KPaP2", "space_group": "R-3m", "property": "orbital make-up of the electronic states", "method": {"name": "r²SCAN+rVV10, with Löwdin's projections of the states", "program": "our DFT code", "known_error": "In our tests on 61 crystals, our DFT code and VASP agreed within 0.05 eV on a centre and 1 point on a share nine times in ten, but another choice of orbitals often changes a share by 10 to 60% of itself, and typically moves a centre by 0.1 eV, or by 0.3 for an early metal's d and 0.7 for a metal's p."}, "notes": ["Our DFT code projects the states on free atoms' orbitals, made orthogonal by Löwdin's method, and our own script averages over energy, so counts and shares are approximate.", "A shell's centre is the mean energy of the middle 80% of its filled states, over all its element's atoms, and its marks are the means around their 10% and 90% points. Its count includes its share of the bonds, so a formally empty shell has one too.", "Energies are from the valence-band top, and states are counted down to −12 eV, or −17 for K 3p, Pa 6d and P 3p. A shell may have gaps between its marks, so its centre is a mean and needn't be a level. Weight in a distant band can pull a mark far out, and the centre too.", "In reality the 5f states of Pa are much changed by spin–orbit coupling and by correlation, which are left out, so their figures are only a rough guide.", "The shares of the highest filled and the lowest empty state are means over any states that are degenerate with them. Those within 0.3 eV can differ, since a flatter band nearby can outweigh that state.", "The rest of the states lies in shells that aren't named, such as most elements' outer s, or in no orbital, as between the atoms. Most metals' empty p shells aren't projected on, so their neighbours' counts and shares take in part of that weight.", "The d shell of Pa is wide enough to take in part of the neighbours' states, so its weight in the filled states can be too high.", "The remaining notes are on the crystal's structure and ground state.", "Few compounds of Pa have been made, so a missing competing phase is likelier than usual.", "The gap in r²SCAN+rVV10 is typically 20 to 30% too narrow, by our tests."], "values": {"filled_shells": {"K 3p": {"electrons_per_atom": 6.0, "centre_eV": -13.41, "lower_mark_eV": -13.5, "upper_mark_eV": -13.3}, "Pa 6d": {"electrons_per_atom": 2.9, "centre_eV": null, "lower_mark_eV": null, "upper_mark_eV": -0.8}, "Pa 5f": {"electrons_per_atom": 1.6, "centre_eV": -0.54, "lower_mark_eV": -2.5, "upper_mark_eV": -0.1}, "P 3p": {"electrons_per_atom": 3.7, "centre_eV": -1.19, "lower_mark_eV": -2.5, "upper_mark_eV": -0.2}}, "shares_within_0.3_eV_of_the_valence_band_top_percent": {"P 3p": 63, "Pa 5f": 31, "Pa 6d": 2, "the rest": 4}, "shares_within_0.3_eV_of_the_conduction_band_bottom_percent": {"Pa 5f": 84, "Pa 6d": 10, "P 3p": 2, "the rest": 4}, "shares_of_the_highest_filled_state_percent": {"P 3p": 63, "Pa 5f": 34, "the rest": 3}, "shares_of_the_lowest_empty_state_percent": {"Pa 5f": 72, "Pa 6d": 18, "P 3p": 2, "the rest": 8}}, "structure": {"cell": {"a": 4.153, "c": 22.04}, "sites": [["K", "3a", 0, 0, 0], ["Pa", "3b", 0, 0, 0.5], ["P", "6c", 0, 0, 0.2289]], "relaxed_in": "r²SCAN+rVV10", "starting_structure": "a calculated one from the Alexandria database"}, "ground_state": {"method": "r²SCAN+rVV10", "program": "our DFT code", "energy_above_hull_meV_per_atom": 0, "magnetic_order": "none"}, "notes_on_the_results": {"notes": ["Part of Pa 6d lies far down, among the s bands, which pull its lower mark down to −8.7 eV, and can pull its centre too, which comes out at −2.80 eV, so neither is given as a value.", "The highest energy at which K 3p holds most of the states is −13.30 eV, and the next band begins 3.45 eV above that."]}, "run_times": {"this_property": ["Our DFT code, r²SCAN+rVV10 single point with density of states (4 atoms, 7×7×7 k-mesh, 16×16×16 k-mesh for the density of states): 7 s on 16 vCPUs (AMD EPYC)."]}}